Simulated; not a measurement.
{"material": "amorphous Ge₃₀Te₃₈Se₃₂", "family": "selector and phase-change alloys", "design": {"base": "Se", "second": "Te", "second_percent": 38, "third": "Ge", "third_percent": 30, "fourth": null, "fourth_percent": 0}, "nominal_atomic_percent": {"Ge": 30.0, "Se": 32.0, "Te": 38.0}, "method": "One cell of this glass, which learned potentials quenched from the melt and DFT then relaxed. One cell's values scatter about the glass's. The melts were cooled under a load, which was chosen to bring six trial glasses near their measured densities. So fast a quench leaves more disorder than a real glass has, and the composition may really crystallise or unmix. VASP then calculated the cells in r²SCAN+rVV10 at one k-point, without spin. A learned potential proposes how the ions follow a strain or a field, and directions in which it slides are pinned. That can leave one cell's modulus a fifth too high. The moduli are Voigt's averages, an upper bound. Neighbours are counted within 0.4 Å of the sum of their covalent radii but not across four-membered rings, and their means are over the atoms. The mean bond length averages each kind of bond's median. The formation energy is from the elements' crystals and molecules, with no correction. The electrons' responses are plain r²SCAN's. The spectrum is of independent electrons on a finer mesh, with the empty bands raised by HSE06's shift. Tauc's line is fitted where α is 100,000 to 400,000 per cm. The index is at 1550 nm, from that spectrum alone. The index leaves out the defects' absorption, below the Tauc gap or under 0.25 eV in r²SCAN. A nearly gapless cell's index can be a fifth from the others'.", "check_against_measurements": {"summary": "Against measurements on chalcogenide films and glasses, this method's mean error, and its root-mean-square error in a change, were: density 3% low and 4% (32 cases, and 1 with no value); Young's modulus 14% low and 20% (32 cases); index 7% high and 11% (18 cases); dielectric constant κ 4% high and 24% (8 cases, and 2 with no value); Tauc gap 22% low and 29% (27 cases). Over amorphous materials of all sorts, they were 1% high and 2% for 50 bond lengths, and 1% high and 13% for 53 coordination numbers. Between like materials the Tauc gap did no better than predicting no change. There were too few cases to judge dielectric constant κ. No formation energy or thermal conductivity was compared.", "properties": {"density": {"bar": "met", "least_change_taken_as_resolved": "10%"}, "Young's modulus": {"bar": "missed, with an error in a change of 20%, against a bar of 13% and 44% for predicting no change", "least_change_taken_as_resolved": "22%"}, "refractive index": {"bar": "missed, with an error in a change of 11%, against a bar of 3.5% and 22% for predicting no change", "least_change_taken_as_resolved": "13%"}, "mean bond length": {"bar": "missed, with an error in a change of 2.7% among films, against a bar of 2% and 22% for predicting no change", "least_change_taken_as_resolved": "4%"}, "mean coordination number": {"bar": "missed, with an error in a change of 13% (15% among films), against a bar of 10% and 69% for predicting no change", "least_change_taken_as_resolved": "17%"}}, "failed": {"Tauc gap, between like materials": "an error in a change of 29%, against a bar of 9% and 24% for predicting no change"}}, "atoms_in_the_cell": {"Ge": 30, "Se": 32, "Te": 38}, "density_g_per_cm3": 4.821, "youngs_modulus_gpa": 18.584, "mean_coordination": 2.6, "mean_bond_length_angstrom": 2.526, "formation_energy_ev_per_atom": -0.064, "static_dielectric_constant": 14.975, "refractive_index": 3.25, "tauc_gap_ev": 0.939, "bulk_modulus_gpa": 13.149, "shear_modulus_gpa": 7.349, "electronic_dielectric_constant": 9.788, "hse06_gap_between_levels_at_gamma_ev": 1.097, "failures": [], "structure_from_the_learned_potential": {"cubic_cell_side_angstrom": 14.727, "positions_angstrom": {"Ge": [[13.961, 4.861, 13.265], [13.518, 10.901, 14.692], [10.603, 1.216, 1.743], [1.179, 0.782, 4.25], [13.271, 8.985, 7.439], [14.061, 2.55, 1.445], [12.112, 0.256, 9.526], [6.873, 11.115, 14.383], [3.307, 1.618, 5.268], [2.941, 11.655, 13.698], [12.87, 8.379, 12.452], [5.191, 11.379, 10.767], [2.836, 13.077, 6.161], [10.132, 12.326, 1.716], [0.636, 1.82, 11.249], [10.747, 10.299, 5.342], [12.404, 2.124, 7.862], [6.652, 7.579, 1.594], [1.535, 7.803, 8.715], [4.851, 6.607, 11.022], [9.0, 3.306, 7.76], [3.87, 8.791, 2.191], [0.907, 9.563, 2.442], [5.574, 11.864, 6.716], [4.997, 14.172, 12.862], [14.088, 2.092, 5.303], [7.685, 8.946, 7.028], [6.416, 5.925, 8.025], [0.667, 6.756, 5.066], [3.412, 2.875, 12.06]], "Se": [[3.214, 8.402, 10.229], [11.182, 4.181, 7.857], [3.355, 13.073, 11.514], [13.485, 3.243, 11.554], [2.699, 9.863, 3.95], [0.634, 0.624, 1.962], [0.653, 4.215, 0.344], [14.371, 11.539, 2.095], [4.631, 4.914, 9.152], [14.607, 2.974, 7.45], [14.624, 6.302, 9.675], [12.318, 1.664, 0.116], [11.001, 14.05, 3.145], [7.519, 4.559, 6.407], [13.103, 10.413, 5.577], [7.867, 12.867, 1.363], [2.338, 2.807, 9.921], [12.192, 0.822, 5.854], [2.206, 9.047, 0.489], [7.285, 10.708, 5.503], [12.827, 8.62, 0.103], [2.447, 7.422, 6.513], [3.097, 0.426, 7.317], [1.909, 1.388, 13.193], [4.755, 12.914, 4.763], [5.764, 7.666, 6.565], [4.605, 6.532, 2.242], [14.306, 7.729, 3.159], [0.387, 9.898, 8.59], [6.024, 9.843, 2.113], [7.971, 3.462, 9.936], [0.798, 13.266, 4.967]], "Te": [[8.138, 6.701, 9.85], [6.367, 1.001, 7.228], [10.421, 3.328, 3.31], [4.074, 13.9, 0.562], [5.738, 1.722, 12.0], [8.956, 9.455, 13.847], [1.791, 4.724, 3.838], [13.133, 3.915, 3.567], [11.381, 12.343, 14.145], [9.731, 12.208, 6.842], [10.22, 9.953, 2.808], [0.489, 7.015, 12.147], [0.488, 11.187, 12.714], [9.948, 7.888, 6.228], [4.524, 2.018, 1.382], [7.312, 4.222, 2.277], [3.558, 5.236, 13.059], [3.134, 4.054, 6.156], [13.426, 6.43, 6.722], [3.283, 10.99, 7.653], [12.147, 12.748, 8.211], [8.608, 6.59, 2.944], [8.403, 1.013, 0.33], [7.16, 12.819, 12.246], [5.516, 1.401, 3.829], [12.319, 10.51, 11.044], [7.73, 9.469, 9.582], [8.334, 3.769, 14.451], [7.273, 7.263, 13.806], [11.188, 8.955, 9.018], [6.492, 13.383, 8.636], [9.052, 1.027, 6.585], [4.663, 9.72, 12.919], [11.083, 6.601, 11.776], [9.989, 3.014, 11.452], [10.176, 0.303, 11.272], [14.43, 14.277, 10.474], [11.577, 5.331, 14.174]]}}, "structure_relaxed_by_dft": {"cubic_cell_side_angstrom": 14.874, "positions_angstrom": {"Ge": [[14.228, 4.818, 13.287], [13.585, 11.113, 0.014], [10.734, 1.162, 1.714], [1.158, 0.701, 4.285], [13.302, 9.069, 7.425], [14.215, 2.492, 1.377], [12.227, 0.291, 9.569], [6.695, 11.334, 14.628], [3.287, 1.608, 5.229], [3.012, 11.735, 13.832], [13.449, 8.41, 12.485], [5.212, 11.478, 10.872], [2.889, 13.246, 6.344], [10.112, 12.439, 1.733], [0.688, 1.751, 11.291], [10.651, 10.481, 5.432], [12.503, 2.128, 7.9], [6.605, 7.582, 1.757], [1.604, 7.877, 8.526], [4.822, 6.663, 11.052], [9.086, 3.318, 7.819], [3.862, 9.003, 2.281], [0.855, 9.743, 2.501], [5.677, 12.122, 6.978], [5.109, 14.283, 12.976], [14.227, 2.021, 5.339], [7.762, 9.047, 7.336], [6.53, 5.928, 8.229], [0.754, 6.807, 5.039], [3.455, 2.848, 12.169]], "Se": [[3.057, 8.432, 10.275], [11.284, 4.179, 7.846], [3.437, 13.188, 11.63], [13.649, 3.087, 11.716], [2.652, 10.174, 3.972], [0.496, 0.498, 2.012], [0.703, 4.141, 0.291], [14.28, 11.604, 2.25], [4.662, 4.911, 9.211], [14.704, 3.013, 7.448], [14.745, 6.362, 9.243], [12.439, 1.676, 0.069], [11.106, 14.135, 3.123], [7.619, 4.66, 6.534], [13.013, 10.505, 5.582], [7.89, 13.053, 1.357], [2.346, 2.907, 10.049], [12.343, 0.74, 5.928], [2.167, 9.197, 0.562], [7.233, 10.763, 5.777], [13.263, 8.749, 14.854], [2.615, 7.362, 6.38], [3.102, 0.526, 7.362], [1.955, 1.291, 13.244], [4.816, 13.015, 4.96], [5.834, 7.76, 6.914], [4.453, 6.699, 2.373], [14.463, 7.843, 3.231], [0.533, 9.949, 7.954], [6.065, 9.908, 2.241], [8.133, 3.371, 10.029], [0.864, 13.331, 5.087]], "Te": [[8.263, 6.693, 10.067], [6.427, 1.031, 7.293], [10.581, 3.288, 3.25], [4.201, 14.046, 0.566], [5.782, 1.711, 12.1], [8.766, 9.574, 14.09], [1.718, 4.713, 3.794], [13.291, 3.843, 3.549], [11.34, 12.337, 14.301], [9.614, 12.257, 7.121], [10.058, 10.097, 2.912], [0.707, 6.813, 12.129], [0.371, 12.096, 13.156], [9.93, 8.072, 6.279], [4.516, 1.951, 1.368], [7.198, 4.24, 2.177], [3.781, 5.189, 13.178], [3.105, 4.058, 6.1], [13.626, 6.465, 6.76], [3.435, 11.309, 8.062], [11.983, 12.782, 8.554], [8.426, 6.485, 3.218], [8.539, 1.084, 0.288], [7.241, 12.897, 12.335], [5.533, 1.431, 3.851], [13.224, 10.594, 11.08], [7.863, 9.461, 9.913], [8.512, 3.837, 14.614], [7.22, 7.27, 14.124], [11.493, 9.194, 9.311], [6.6, 13.682, 8.9], [9.1, 1.062, 6.601], [4.555, 9.722, 12.833], [11.456, 6.902, 11.758], [10.202, 3.174, 11.523], [10.532, 0.474, 11.546], [14.721, 14.522, 10.045], [11.852, 5.451, 14.112]]}}, "run_times": ["melt and quench on a learned NEP in LAMMPS, and an anneal on PET-MAD-S 1.6, 6 runs (100 atoms): 815 to 905 s each on 4 vCPUs (AMD EPYC).", "r²SCAN+rVV10 relaxation in VASP, 6 runs (100 atoms): 777 to 1,235 s each on 16 vCPUs (AMD EPYC).", "r²SCAN response to a field in VASP, 4 runs (100 atoms): 1,631 to 3,390 s each on 16 vCPUs (AMD EPYC, Intel Xeon).", "r²SCAN+rVV10 force constants in VASP, 4 runs (100 atoms): 535 to 868 s each on 16 vCPUs (AMD EPYC, Intel Xeon).", "r²SCAN+rVV10 elastic constants in VASP, 6 runs (100 atoms): 760 to 1,572 s each on 16 vCPUs (AMD EPYC, Intel Xeon).", "HSE06 levels in VASP, 4 runs (100 atoms): 159 to 241 s each on 16 vCPUs (AMD EPYC, Intel Xeon).", "r²SCAN optical spectrum in VASP, 4 runs (100 atoms): 416 to 957 s each on 16 vCPUs (AMD EPYC)."]}